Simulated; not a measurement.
{"formula": "Tl2PbO4", "space_group": "Fd-3m", "property": "band gap", "method": {"name": "HSE06, without phonons or spin–orbit coupling, but for the values that name the coupling", "program": "dft", "known_error": "In our tests on 150 semiconductors to which it gave 1 to 4 eV, HSE06 missed the measured gap by 0.3 eV on average, and was up to about 1 eV too narrow in ionic ones."}, "notes": ["HSE06's band edges were sought on its k-mesh, at points where the ground state's bands lie at or near their edges, and where its own levels pointed to a narrower gap. So a place that symmetry doesn't fix is usually taken from those bands, and is only rough.", "The change that spin–orbit coupling makes to the gap is from HSE06 made self-consistent with it.", "Coordinates of k are in the reciprocal axes of the conventional cell."], "structure": {"origin_choice": 2, "cell": {"a": 9.766}, "sites": [["Tl", "16c", 0, 0, 0], ["Pb", "8b", 0.375, 0.375, 0.375], ["O", "32e", 0.2346, 0.2346, 0.2346]], "relaxed_in": "r²SCAN", "starting_structure": "a calculated one, made by putting other elements into a structure from the Materials Project or the Crystallography Open Database and relaxing it with the learned potential PET-OMat"}, "values": {"band_gap_eV": 2.11, "gap_type": "indirect", "valence_top_at": "near k = (1, 0.21, 0.09)", "conduction_bottom_at": "L", "least_direct_gap_eV": 2.29, "least_direct_gap_at": "near k = (0.67, 0.67, 0)", "band_gap_with_spin_orbit_eV": 2.09, "least_direct_gap_with_spin_orbit_eV": 2.21}, "ground_state": {"method": "r²SCAN", "program": "dft", "energy_above_hull_meV_per_atom": 29, "band_gap_eV": 1.53, "band_gap_with_spin_orbit_eV": 1.51, "magnetic_order": "none"}, "run_times": {"this_property": ["HSE06 single point with band energies, 2 runs (14 atoms): 7 s (16 k-points, bands at 3 k-points) and 32 s (4×4×4 k-mesh, bands at 2 k-points) on 16 vCPUs.", "HSE06+SOC single point with band energies (14 atoms, 16 k-points, bands at 3 k-points): 2.2 min on 16 vCPUs (Intel Xeon).", "Together these used 45 vCPU-minutes."]}}